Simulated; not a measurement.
{"formula": "TeO3", "space_group": "Pnna", "property": "band gap under pressure", "method": {"name": "r²SCAN, from cells of slightly less and more volume with the shape and atoms relaxed, at 0 K", "program": "dft", "known_error": "In our tests of r²SCAN on nine mostly stiff crystals without moments, the gap's dE/d ln V was on average 1.0 eV from the measured one and its dE/dP 7 meV per GPa, though a soft crystal's error per GPa can be many times that."}, "notes": ["The slopes leave out spin–orbit coupling, which can change them.", "The remaining notes are on the crystal's structure and ground state.", "The gap in r²SCAN is typically 20 to 30% too narrow, by our tests."], "structure": {"cell": {"a": 5.141, "b": 4.819, "c": 8.363}, "sites": [["Te", "4c", 0.25, 0, 0.0925], ["O", "4d", 0.1136, 0.25, 0.25], ["O", "8e", 0.065, 0.2133, 0.9266]], "relaxed_in": "r²SCAN", "starting_structure": "a calculated one from the Alexandria database"}, "values": {"gap_slope_with_pressure_meV_per_GPa": 68.1, "gap_slope_with_log_volume_eV": -5.23, "least_direct_gap_slope_with_log_volume_eV": -5.23, "hydrostatic_bulk_modulus_GPa": 76.9}, "ground_state": {"method": "r²SCAN", "program": "dft", "energy_above_hull_meV_per_atom": 42, "band_gap_eV": 2.2, "band_gap_with_spin_orbit_eV": 2.21, "magnetic_order": "none"}, "notes_on_the_results": {"notes": ["With 2% less and more volume (steps of 0.02 in ln V), and the shape and atoms relaxed, the pressure changes by +1.59 and −1.48 GPa, which is a bulk modulus of 76.9 GPa. Each 1% of volume changes a by 0.24%, b by 0.68% and c by 0.08%.", "The r²SCAN gap changes by +104 meV when squeezed and by −105 meV when stretched, so dE/d ln V is −5.23 eV and dE/dP is 68.1 meV per GPa.", "The gap stays direct, so the least direct gap has nearly the same slope.", "The remaining notes are on the crystal's structure and ground state.", "The crystal lies 42 meV per atom above another structure of this formula, a measured one (COD 7035629) in space group R-3c."]}, "run_times": {"this_property": ["r²SCAN relaxation in a fixed cell, 6 runs (16 atoms, 192 k-points): from 10 s (1 step) to 20 s (5 steps) on 16 vCPUs (AMD EPYC), summing to 91 s.", "r²SCAN single point with band energies, 3 runs (16 atoms, 48 k-points, bands at 54 k-points): 15 to 16 s each on 4 vCPUs (AMD EPYC), summing to 46 s.", "Together these used 27 vCPU-minutes."]}}